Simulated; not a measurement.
{"formula": "Na3TaSeS3", "space_group": "R3m", "property": "refractive index and optical absorption", "method": {"name": "r²SCAN+rVV10 by independent particles, moved to HSE06's gap, without excitons, local fields, phonons or spin–orbit coupling", "program": "dft", "known_error": "In our tests on 54 crystals with direct gaps over 1.2 eV, it missed the refractive index measured below the gap by 3% on average, while Abbe numbers were about a quarter too high, and absorption near the edge was often only half the measured."}, "notes": ["Coordinates of k are in the reciprocal axes of the conventional cell.", "The remaining notes are on the crystal's structure and ground state.", "The gap in r²SCAN+rVV10 is typically 20 to 30% too narrow, by our tests."], "structure": {"cell": {"a": 9.873, "c": 11.624}, "sites": [["Na", "9b", 0.1646, 0.8354, 0], ["Ta", "3a", 0, 0, 0.1682], ["Se", "3a", 0, 0, 0.3759], ["S", "9b", 0.2082, 0.7918, 0.7683]], "relaxed_in": "r²SCAN+rVV10", "starting_structure": "a calculated one from the Open Quantum Materials Database"}, "values": {"refractive_index_at_long_wavelengths": 1.72, "electronic_permittivity": 2.96, "refractive_index_at_589_nm": 1.79, "refractive_index_at_589_nm_by_polarisation": {"across c": 1.77, "along c": 1.82}, "birefringence_at_long_wavelengths": 0.033, "birefringence_at_589_nm": 0.046, "abbe_number": 14, "onset_of_direct_absorption_at_1_per_μm_eV": 4.16, "onset_above_band_gap_eV": 0.1, "onset_of_direct_absorption_at_10_per_μm_eV": 4.17, "direct_absorption_at_589_nm_per_μm": 0, "efficiency_of_an_ideal_solar_cell_0.5_μm_thick_by_direct_absorption_percent": 0.0}, "ground_state": {"method": "r²SCAN+rVV10", "program": "dft", "energy_above_hull_meV_per_atom": 109, "magnetic_order": "none"}, "notes_on_the_results": {"notes": ["Every transition is moved up by 0.63 eV, which makes the least direct gap 4.16 eV, as in HSE06. The band gap in HSE06 is 4.06 eV, and without phonons nothing is absorbed between the two.", "The transition across r²SCAN+rVV10's least direct gap, at the zone-boundary point k = (0.5, 0, 0.5), is weak: its Kane energy 2|p|²/m is 0.72 eV, as a mean over polarisations (0.33 across c and 1.5 along c). The first transition at that point whose mean Kane energy is 1 eV or more lies 1.01 eV higher. But absorption is strong just above that gap, so the transition across the least direct gap doesn't describe the edge.", "Up to 11 eV, the mean ε₂, smoothed by 0.1 eV, has 8 peaks, of which the lowest in energy and the most prominent are 4.8 at 4.4 eV, 5.2 at 5.2 eV, 3.6 at 6.0 eV and 6.2 at 7.5 eV.", "Spin–orbit coupling, which is left out, narrows the band gap by 0.08 eV, but hardly changes the least direct one.", "The onsets share the error of HSE06's gap. In our tests on crystals other than halides to which it gave 4 to 6 eV, HSE06 missed 14 measured band gaps by 0.4 eV on average, nearly always too narrow, and 28 edges of absorption by as much, either way."]}, "run_times": {"this_property": ["HSE06 single point with band energies (8 atoms, 3×3×3 k-mesh, bands at 4 k-points): 13 s on 16 vCPUs (AMD EPYC).", "r²SCAN+rVV10 single point with independent-particle optics (8 atoms, 54 k-points, 97 bands, k·p interpolation between the k-points): 28 s on 4 vCPUs (AMD EPYC).", "r²SCAN+rVV10 single point with independent-particle optics (8 atoms, 54 k-points, 1 k-point for the optics, 31 empty bands): 37 s on 4 vCPUs (Intel Xeon).", "Together these used 7.8 vCPU-minutes."]}}